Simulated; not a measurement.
{"material": "A free film of polar orthorhombic (Pca2₁) ZrO2 with (101) faces, 6 layers of cations thick, in a 1×2 cell, at its crystal's own lattice, with 1 × (O²⁻ added on the polarisation's positive face and O²⁻ taken off on its negative one) in the cell", "series": ["A free film of polar orthorhombic (Pca2₁) ZrO2 with (101) faces, in a 1×2 cell, at its crystal's own lattice, with 1 × (O²⁻ added on the polarisation's positive face and O²⁻ taken off on its negative one) in the cell. What changes is the thickness.", "A free film of a compound in the phase polar orthorhombic (Pca2₁) with (101) faces, 6 layers of cations thick, in a 1×2 cell, at its crystal's own lattice, with 1 × (O²⁻ added on the polarisation's positive face and O²⁻ taken off on its negative one) in the cell. What changes is the compound."], "method": "Plane-wave PAW DFT in VASP 6.6.1, with static nuclei and a 600 eV cutoff, on a neutral periodic film of Zr24O48 with 14 Å of vacuum and a dipole correction. It was cut from the crystal's r²SCAN+rVV10 structure (indexed on a cell of 5.273, 5.062 and 5.085 Å at 90.0°, 90.0° and 90.0°), with a face of 5.062 × 14.651 Å at 90.0°. Energies are on a 2×1 k-mesh that is shifted off Γ. Levels are on a 2×1 one with Γ, which can miss a band's edge, and so are HSE06's energies, as differences from r²SCAN+rVV10's. One-shot HSE06 is HSE06's energy and levels on r²SCAN+rVV10's orbitals, without self-consistency. There is no vibrational energy, substrate or electrode. The learned potential PET-MAD, with an electrostatic term of ours, relaxed 738 arrangements of a face on 1 cut of the crystal, with the inside held, and then 30 whole films. It also relaxed 8 starts made from the forms that like films take at another thickness or strain, in a smaller cell or in a like compound. This film comes from such a start. With steps from PET-MAD, r²SCAN+rVV10 relaxed 8 structures, and this is the lowest that keeps the phase. The others ended +0.01, +0.13, +0.15, +0.28, +0.37, +0.52 and +0.55 eV from it. No larger cell was searched, and no other phase unless this film or a like one fell into it. Its cations were cut only as they can be in the face's smallest cell. Every atom was free, with no symmetry. The other functionals' values are single points on that structure and on its crystal's. By our own marks, a film keeps its phase if at most a twentieth of its middle layers' bonds break, as few are new, and as vectors they lie within 0.35 Å of the crystal's on average. A bond that moves by over 1.2 Å counts as broken.", "known_errors": ["We have no measured energy for this sort of ending.", "The crystals' ionisation energies in HSE06, one-shot or self-consistent, against 9 from photoemission on oxides and GaN: 7% off on average (our mark is 10%), and 3 are too large in size; the changes between them are 71% off (mark 50%), and 24 of 27 go the right way. This missed our marks.", "A search with twice the effort, from another seed, found a lower form, by over 0.02 J/m², in 3 of 34 films with an ending or moved ions that keep their phase. The largest gain was 0.09 J/m², or 8% of their mean surface energy.", "The records give the forms so found, but a film with no such start may have missed as much.", "In PBEsol, Quantum ESPRESSO's energies for each area differ from VASP's by 1.1% on average, in 82 of our bare films.", "On average over the 319 of our bare ZrO2 films that had both, one-shot HSE06 differs from self-consistent HSE06 by 0.2% in the energy for each area, +0.05 eV (+0.6%) in the ionisation energy and +0.12 eV (+2.4%) in the gap."], "doubts": ["Some of these results are doubtful; see the notes after them."], "thickness_at_the_crystal's_density_nm": 1.1, "r²SCAN+rVV10_phase": "Of the 106 bonds that its middle has as cut, it has broken 2, and it has made 2 new. As vectors they lie 0.26 Å from the crystal's. The coordination there is 6.8. So it keeps its phase.", "energies": {"about": "The film's energy over that of its crystal, for the area of its two faces, so it's their mean.", "surface_energy_J_per_m2": {"r²SCAN+rVV10": 1.94, "r²SCAN": 1.702, "PBEsol": 1.598, "LDA": 1.845, "one-shot HSE06": 1.592, "HSE06": 1.59, "spread_as_percent_of_the_main_value": 18}, "the_compound's_usual_phase": "monoclinic (P2₁/c)", "the_film's_energy_over_that_phase's_crystal_meV_per_cation": {"r²SCAN+rVV10": 782.9, "r²SCAN": 706.5, "PBEsol": 668.8, "LDA": 751.7, "one-shot HSE06": 676.3, "HSE06": 675.8}, "its_own_crystal's_part_of_that_meV_per_cation": {"r²SCAN+rVV10": 34.8, "r²SCAN": 50.0, "PBEsol": 52.3, "LDA": 40.1, "one-shot HSE06": 62.4, "HSE06": 62.7}, "energy_of_the_change_from_the_bare_film_eV": {"for": "each pair of charges", "r²SCAN+rVV10": -1.057, "r²SCAN": -1.054, "PBEsol": -0.944, "LDA": -0.702, "one-shot HSE06": -0.922, "HSE06": -0.912, "methods_agree_on_the_sign": "yes"}}, "r²SCAN+rVV10_stress": {"about": "The film's stress beyond its crystal's, as the mean of its two faces. It's positive where a face would shrink, and x is along the cell's first axis.", "surface_stress_N_per_m": {"xx": -1.69, "yy": 4.42, "xy": 0.19}}, "r²SCAN+rVV10_polarisation": {"the_crystal's_bound_charge_by_formal_charges": "1.82 e on each face of the cell (39 μC/cm²), positive on the bottom", "opposite_charge_of_the_moved_ions_e": 2, "cations'_mean_shift_against_the_anions_along_x_y_and_the_normal_A": {"in_the_crystal": [0.0, -0.201, -0.208], "in_the_film's_middle": [-0.014, -0.244, -0.218]}, "about_that_shift": "The film's is the crystal's, plus the mean change in each middle cation's offset from the centre of the 8 anions that are its nearest in the unstrained crystal.", "that_shift_in_the_middle_along_the_crystal's_as_percent_of_it": 113}, "levels_eV": {"the_top's_vacuum_over_the_bottom's": {"r²SCAN+rVV10": -0.24, "r²SCAN": -0.25, "PBEsol": -0.23, "LDA": -0.22, "HSE06": -0.28}, "about_the_edges": "Against the vacuum beside each face. The film's own edges are its last filled and first empty levels, wherever in the film they lie. The crystal's edges are those of the bulk, placed by the mean potential at the middle layers' cations, so they leave out surface states and confinement.", "the_film's_own_edges": {"r²SCAN+rVV10": {"top": {"ionisation_energy": 6.14, "electron_affinity": 2.45}, "bottom": {"ionisation_energy": 6.39, "electron_affinity": 2.69}, "gap": 3.69}, "one-shot HSE06": {"top": {"ionisation_energy": 6.9, "electron_affinity": 2.01}, "bottom": {"ionisation_energy": 7.14, "electron_affinity": 2.25}, "gap": 4.89}, "HSE06": {"top": {"ionisation_energy": 6.84, "electron_affinity": 2.05}, "bottom": {"ionisation_energy": 7.12, "electron_affinity": 2.33}, "gap": 4.79}}, "the_crystal's_edges": {"r²SCAN+rVV10": {"top": {"ionisation_energy": 6.58, "electron_affinity": 2.2}, "bottom": {"ionisation_energy": 6.83, "electron_affinity": 2.45}, "gap": 4.38}, "one-shot HSE06": {"top": {"ionisation_energy": 7.33, "electron_affinity": 1.73}, "bottom": {"ionisation_energy": 7.57, "electron_affinity": 1.97}, "gap": 5.6}, "HSE06": {"top": {"ionisation_energy": 7.27, "electron_affinity": 1.77}, "bottom": {"ionisation_energy": 7.55, "electron_affinity": 2.05}, "gap": 5.5}}, "change_in_the_crystal's_ionisation_energy_from_the_bare_film_as_the_faces'_mean": {"r²SCAN+rVV10": 0.14, "one-shot HSE06": 0.14, "HSE06": 0.14, "methods_agree_on_the_sign": "yes"}}, "r²SCAN+rVV10_structure": {"about": "Coordinations are Hoppe's effective ones, with their weighted bond lengths. An anion's charge is Bader's, with its hydrogens'. A face's anions are those down to 1.2 Å under its outer layer of cations.", "space_group_within_0.05_A": "P1", "its_cut_leaves_two_like_faces": false, "the_crystal": {"coordination": 6.8, "bond_A": 2.148, "bader_charge_e": 2.68, "anions": ["8 O on 3 cations at 2.12 Å, -1.33 e", "8 O on 4 cations at 2.19 Å, -1.35 e"]}, "layers_of_cations_from_the_top": {"coordination": [4.9, 6.3, 6.7, 6.9, 6.4, 4.9], "bond_A": [2.072, 2.134, 2.149, 2.16, 2.139, 2.059], "bader_charge_e": [2.6, 2.67, 2.68, 2.67, 2.65, 2.59]}, "spacings_between_them_A": [1.705, 1.861, 1.784, 1.914, 1.612], "their_changes_from_the_crystal's_percent": [-6.8, 1.7, -2.5, 4.6, -11.9], "each_face's_anions_and_any_foreign_ones_inside": {"top": ["3 O on 2 cations at 2.03 Å, -1.27 e", "6 O on 3 cations at 2.14 Å, -1.32 e"], "bottom": ["4 O on 2 cations at 2.01 Å, -1.26 e", "5 O on 3 cations at 2.13 Å, -1.32 e"]}, "cell_A": [[5.062, 0.0, 0.0], [0.0, 14.651, 0.0], [0.0, 0.0, 24.9]], "fractional_positions": {"O": "0.8890 0.7377 0.7193; 0.6962 0.2600 0.7049; 0.5038 0.4933 0.6898; 0.5869 0.9954 0.6892; 0.0894 0.0706 0.6831; 0.4574 0.7538 0.6795; 0.9840 0.5192 0.6782; 0.0631 0.8746 0.6479; 0.1017 0.3570 0.6403; 0.4530 0.6186 0.6138; 0.4609 0.1341 0.6129; 0.9323 0.6750 0.6127; 0.5341 0.8824 0.6106; 0.9251 0.1874 0.6069; 0.5520 0.3757 0.6052; 0.9416 0.0056 0.5739; 0.9338 0.4954 0.5675; 0.5427 0.7503 0.5447; 0.0783 0.8193 0.5424; 0.4727 0.0134 0.5388; 0.4621 0.5070 0.5330; 0.5565 0.2533 0.5291; 0.0749 0.3150 0.5253; 0.1200 0.1414 0.5093; 0.0711 0.6338 0.5014; 0.4674 0.8824 0.4735; 0.5356 0.6429 0.4649; 0.9197 0.9565 0.4646; 0.4528 0.3811 0.4580; 0.9147 0.4549 0.4572; 0.5938 0.1294 0.4554; 0.8965 0.7755 0.4439; 0.1309 0.1209 0.4089; 0.9970 0.2914 0.4037; 0.5263 0.5228 0.3932; 0.4198 0.7752 0.3924; 0.4086 0.9692 0.3911; 0.0843 0.5989 0.3901; 0.5036 0.2633 0.3814; 0.8817 0.9956 0.3509; 0.8955 0.7871 0.3454; 0.0022 0.4265 0.3351; 0.5441 0.6495 0.3226; 0.4790 0.4057 0.3147; 0.4869 0.1095 0.3144; 0.9697 0.2015 0.3085; 0.3284 0.8820 0.2883; 0.1056 0.6364 0.2807", "Zr": "0.7240 0.8592 0.6853; 0.7324 0.6342 0.6804; 0.7537 0.3879 0.6761; 0.7513 0.1314 0.6752; 0.2698 0.9992 0.6235; 0.2594 0.4923 0.6203; 0.2660 0.7575 0.6092; 0.2560 0.2583 0.5901; 0.7280 0.6190 0.5435; 0.7449 0.1219 0.5395; 0.7369 0.8902 0.5366; 0.7321 0.3908 0.5245; 0.2660 0.7567 0.4743; 0.2724 0.0217 0.4645; 0.2618 0.5235 0.4607; 0.2858 0.2388 0.4580; 0.7372 0.8848 0.3999; 0.7337 0.6659 0.3923; 0.7050 0.3959 0.3879; 0.7675 0.1430 0.3699; 0.2016 0.3018 0.3314; 0.2740 0.5386 0.3232; 0.2548 0.0038 0.3218; 0.2498 0.7546 0.3147"}}, "notes_on_the_results": {"doubts": ["The bare film that its change counts from is only metastable, 0.08 J/m² over one that has left the phase, in r²SCAN+rVV10."]}, "run_times": ["a search of the faces with the learned potential PET-MAD, 5 runs (36 to 72 atoms): 217 to 727 s each on 16 vCPUs (AMD EPYC, Intel Xeon).", "relaxations with the learned potential PET-MAD, 6 runs (36 to 72 atoms): 49 to 80 s each on 8 vCPUs (AMD EPYC).", "a film's PBEsol single point in Quantum ESPRESSO (36 atoms): 325 s on 16 vCPUs (Intel Xeon).", "a crystal's PBEsol single point in Quantum ESPRESSO (12 atoms): 54 s on 8 vCPUs (AMD EPYC)."]}